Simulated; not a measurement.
{"formula": "YCoGa", "space_group": "C2/m", "property": "altermagnetism and spin splitting", "method": {"name": "r²SCAN", "program": "dft", "known_error": "Its classing of a given order agreed with a second analysis for all 137 antiferromagnets in our tests, so it is as sure as the calculated order and structure."}, "notes": ["These values belong to the calculated collinear order, which may well not be the real one, and another order would have others.", "The remaining notes are on the crystal's structure and ground state.", "r²SCAN puts the magnetic metals Cr, Fe and Co too low in energy beside many of their compounds, so one that has been made can seem unstable, most of all where that element is among its competing phases.", "r²SCAN can give a metal moments that are too large, or that the real one lacks, and can choose the wrong order."], "caution": "The crystal's structure or ground state is in some doubt; see the notes after the results.", "structure": {"cell": {"a": 11.682, "b": 4.035, "c": 4.943, "beta": 104.69}, "sites": [["Y", "4i", 0.1156, 0, 0.3207], ["Co", "4i", 0.2121, 0, 0.8935], ["Ga", "4i", 0.4108, 0, 0.2046]], "relaxed_in": "r²SCAN", "starting_structure": "a calculated one from the Alexandria database"}, "values": {"is_altermagnet": false, "largest_spin_moment_within_a_sphere_μB": 1.32}, "ground_state": {"method": "r²SCAN", "program": "dft", "energy_above_hull_meV_per_atom": 94, "magnetic_order": "antiferromagnetic"}, "notes_on_the_results": {"notes": ["In the calculated order, spins are parallel out to 4.04 Å, and opposed in all of the Co–Co pairs at 4.66 Å and in all at 4.94 Å. The real crystal's pattern can be another.", "It isn't an altermagnet, since a translation takes one spin's atoms to the other's, which makes the two spins' bands the same at every k-point. None of the orders that were searched is one.", "The remaining notes are on the crystal's structure and ground state.", "Another structure of this formula, one from the Materials Project in space group Pnma, lies 42 meV per atom below the crystal."]}}